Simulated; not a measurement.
{"formula": "Cu2CoF6", "space_group": "C2/m", "property": "magnetic ground state among collinear orders", "method": {"name": "r²SCAN+U (U = 2.3 eV on Co)", "program": "dft", "known_error": "On oxides and halides with a U in our tests, it told rightly whether a magnet has a net moment or is an antiferromagnet in 158 of 184, missed measured ordered moments by 0.3 μB on average, and gave an order to 10 of 11 that really have none. Its competing phases and elements may have used one too. Put on one zero, their energies agreed within 0.13 meV per atom in nine of ten, but about one magnetic run in fifty ended in another state."}, "notes": ["The moments are spins alone, and a site's is that within a sphere whose radius is about 0.4 of its atom's shortest bond.", "A label such as F3 counts that element's sites, in the structure's order."], "caution": "Some of these results are doubtful; see the notes after them.", "structure": {"cell": {"a": 10.532, "b": 3.695, "c": 6.597, "beta": 122.16}, "sites": [["Cu", "4i", 0.1801, 0, 0.6263], ["Co", "2a", 0, 0, 0], ["F", "4i", -0.0068, 0, 0.6953], ["F", "4i", 0.2982, 0, 0.3808], ["F", "4i", 0.3655, 0, 0.9228]], "relaxed_in": "r²SCAN+U (U = 2.3 eV on Co)", "starting_structure": "a calculated one from the Alexandria database"}, "values": {"magnetic_order": "antiferromagnetic", "kind_of_order_is_decided_in_this_method": true, "net_moment_μB_per_formula_unit": 0.0, "site_moments_μB": {"Cu": [0.73, -0.73], "Co": [2.62, -2.62], "F3": [0.06, -0.06]}, "list_of_orders": [{"order": "the ground state's order (spins opposed in none of the Cu–Cu pairs at 3.21 Å, half at 3.36 Å, all of the Co–Cu pairs at 3.49 Å, all of the Cu–Cu pairs at 3.70 Å and all of the Co–Cu pairs at 3.84 Å)", "energy_meV_per_magnetic_atom": -30}, {"order": "spins opposed in half of the Cu–Cu pairs at 3.21 Å, half at 3.36 Å, all of the Co–Cu pairs at 3.49 Å, all of the Cu–Cu pairs at 3.70 Å and half of the Co–Cu pairs at 3.84 Å", "energy_meV_per_magnetic_atom": -30}, {"order": "spins opposed in all of the Cu–Cu pairs at 3.21 Å, half at 3.36 Å, all of the Co–Cu pairs at 3.49 Å, all of the Cu–Cu pairs at 3.70 Å and none of the Co–Cu pairs at 3.84 Å", "energy_meV_per_magnetic_atom": -30}, {"order": "Co opposed to Cu (spins opposed in none of the Cu–Cu pairs at 3.21 Å, none at 3.36 Å, all of the Co–Cu pairs at 3.49 Å, none of the Cu–Cu pairs at 3.70 Å and all of the Co–Cu pairs at 3.84 Å)", "energy_meV_per_magnetic_atom": -10.4}, {"order": "parallel spins", "energy_meV_per_magnetic_atom": 0}]}, "ground_state": {"method": "r²SCAN+U", "program": "dft", "energy_above_hull_meV_per_atom": 69}, "notes_on_the_results": {"notes": ["By their coarse meshes of k-points, the list's energies can be several meV off.", "Spins are parallel out to 3.23 Å, and opposed in half of the Cu–Cu pairs at 3.31 Å and in half of the Co–Cu pairs at 3.46 Å. The pairs that F bridges at over 140° are Cu–F–Cu at 3.70 Å (164°), all opposed.", "This is the lowest state found from 16 collinear starts. The list's distances and energies, per Cu or Co atom, are from rougher runs with fewer k-points, on the structure relaxed from parallel spins. With the two compared states relaxed and with the full k-points, this state lies 38 meV per Cu or Co atom below parallel spins. The list leaves out further states, from −24 up.", "In its magnetic order, a distortion shifts atoms by up to 0.02 Å, which is averaged out in the structure that is given. Before that averaging, Co has 6 F (2 at 1.97, 2 at 2.20 and 2 at 2.23 Å).", "The electrons with a U may settle in several states, and this is the lowest that a search found in this cell. A run that starts from free atoms' orbitals, with high parallel spins, ends instead in another insulating state. That lies 7 meV per atom above the lowest state that a search of the orbitals finds, with both on a starting guess that a learned potential had relaxed and DFT hadn't.", "The crystal has moments on Cu, which has no U, and in our tests on such compounds the gap in r²SCAN+U was typically a third of HSE06's."]}}